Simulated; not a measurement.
{"formula": "MnSn(BO3)2", "space_group": "R-3", "property": "Bader charges", "method": {"name": "r²SCAN+U (U = 1.7 eV on Mn), with Bader's analysis of the density", "program": "our DFT code", "known_error": "In our tests on over 100 crystals, our DFT code's and VASP's mean charges of an element differed by 0.01 e in the median, and by about 0.3 e at most, in perchlorates, where our DFT code's match a calculation with all the electrons."}, "notes": ["A Bader charge is not an oxidation state: in a salt it's usually smaller, and in an alloy it also counts how the atoms share the space.", "Our own script averages the atoms' charges, and gives any maximum of the density on a bond between two like atoms of a non-metal or metalloid to those atoms.", "The values leave out spin–orbit coupling.", "The remaining notes are on the crystal's structure and ground state.", "In our tests on oxides of divalent Mn or Ni, the gap in r²SCAN with a U was mostly too narrow, by up to 1.8 eV.", "r²SCAN+U can choose the wrong magnetic order, or give one to a crystal that really has none."], "structure": {"cell": {"a": 4.783, "c": 15.339}, "sites": [["Mn", "3a", 0, 0, 0], ["Sn", "3b", 0, 0, 0.5], ["B", "6c", 0, 0, 0.2449], ["O", "18f", 0.0132, 0.2942, 0.2459]], "relaxed_in": "r²SCAN+U (U = 1.7 eV on Mn)", "starting_structure": "a measured one from the Crystallography Open Database"}, "values": {"mean_charges_e": {"Mn": 1.61, "Sn": 2.65, "B": 2.42, "O": -1.52}, "mean_basin_volumes_Å3": {"Mn": 10.0, "Sn": 9.7, "B": 1.5, "O": 13.1}}, "ground_state": {"method": "r²SCAN+U", "program": "our DFT code", "energy_above_hull_meV_per_atom": 0, "magnetic_order": "antiferromagnetic"}, "run_times": {"this_property": ["Our DFT code, r²SCAN+U single point with Bader charges (20 atoms, 216 k-points, spin-polarised): 39 s on 16 vCPUs (AMD EPYC)."]}}